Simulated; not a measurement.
{"formula": "Sr2IrTaO6", "space_group": "C2/m", "property": "band gap under pressure", "method": {"name": "r²SCAN, from cells of slightly less and more volume with the shape and atoms relaxed, at 0 K", "program": "dft", "known_error": "In our tests of r²SCAN on nine mostly stiff crystals without moments, the gap's dE/d ln V was on average 1.0 eV from the measured one and its dE/dP 7 meV per GPa, though a soft crystal's error per GPa can be many times that."}, "notes": ["The slopes leave out spin–orbit coupling, which can change them.", "The remaining notes are on the crystal's structure and ground state.", "In our tests on compounds of Rh, Ir, Pd, Pt or Au with oxygen or a halogen, the gap in r²SCAN was typically 30 to 50% narrower than HSE06's, which may itself be too wide.", "With spin–orbit coupling a gap in r²SCAN is usually too narrow, so it needn't be nearer the real one than the gap without."], "caution": "Some of these results are doubtful; see the notes after them.", "values": {"gap_slope_with_pressure_meV_per_GPa": 14.1, "gap_slope_with_log_volume_eV": -2.7, "least_direct_gap_slope_with_log_volume_eV": -2.64, "hydrostatic_bulk_modulus_GPa": 191}, "structure": {"cell": {"a": 9.76, "b": 5.602, "c": 5.682, "beta": 125.62}, "sites": [["Sr", "4i", 0.2514, 0, 0.7546], ["Ir", "2a", 0, 0, 0], ["Ta", "2d", 0, 0.5, 0.5], ["O", "4i", 0.2545, 0, 0.3111], ["O", "8j", 0.0298, 0.2529, 0.7742]], "relaxed_in": "r²SCAN", "starting_structure": "a calculated one, made by putting other elements into a structure from the Materials Project or the Crystallography Open Database and relaxing it with the learned potential PET-OMat"}, "ground_state": {"method": "r²SCAN", "program": "dft", "energy_above_hull_meV_per_atom": 11, "band_gap_eV": 1.87, "band_gap_with_spin_orbit_eV": 1.75, "magnetic_order": "none"}, "notes_on_the_results": {"notes": ["With 2% less and more volume (steps of 0.02 in ln V), and the shape and atoms relaxed, the pressure changes by +4.00 and −3.66 GPa, which is a bulk modulus of 191 GPa. Each 1% of volume changes a by 0.32%, b by 0.40% and c by 0.24%, and the angles too.", "The r²SCAN gap changes by +53 meV when squeezed and by −55 meV when stretched, so dE/d ln V is −2.70 eV and dE/dP is 14.1 meV per GPa.", "The least direct gap changes by +52 meV when squeezed and by −54 meV when stretched, so its dE/d ln V is −2.64 eV and its dE/dP is 13.8 meV per GPa.", "Its elastic constants didn't settle whether the structure is mechanically stable, and these results are for it with its symmetry kept."]}, "run_times": {"this_property": ["r²SCAN relaxation in a fixed cell, 7 runs (10 atoms, 300 k-points): from 8 s (1 step) to 21 s (3 steps) on 16 vCPUs (AMD EPYC), summing to 88 s.", "r²SCAN single point with band energies, 3 runs (10 atoms, 4×4×4 k-mesh): from 11 s (bands at 73 k-points) to 12 s (bands at 74 k-points) on 4 vCPUs (AMD EPYC), summing to 34 s.", "Together these used 26 vCPU-minutes."]}}